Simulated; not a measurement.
{"material": "amorphous Zn₈₀Zr₂₀ oxide", "family": "amorphous oxide semiconductors", "design": {"base": "Zn", "second": "Zr", "second_percent": 20, "third": null, "third_percent": 0, "fourth": null, "fourth_percent": 0}, "nominal_atomic_percent": {"O": 54.55, "Zn": 36.36, "Zr": 9.09}, "method": "One cell of this glass, which learned potentials quenched from the melt and DFT then relaxed. One cell's values scatter about the glass's. Springs kept the hot anions from pairing. So fast a quench leaves more disorder than a real glass has, and the composition may really crystallise or unmix. VASP then calculated the cells in r²SCAN+rVV10 at one k-point, without spin. A cell counts as relaxed if no force is over 0.15 eV/Å. A learned potential proposes how the ions follow a strain or a field, and directions in which it slides are pinned. That can leave one cell's modulus a fifth too high. The moduli are Voigt's averages, an upper bound. Neighbours are counted within 1.32 times the cation's usual distance to its three nearest anions, and their means are over the cations. The mean bond length averages each kind of bond's median. The formation energy is from the elements' crystals and molecules, whose runs had their own cutoff and k-meshes, with no correction. The electrons' responses are plain r²SCAN's. ε∞ is from our DFT code, by perturbation theory on a 3×3×3 mesh, with the cells as VASP had relaxed them. The ions' part of κ is VASP's, with Born charges from a finite field at one k-point. The spectrum is VASP's, of independent electrons on a 3×3×3 mesh, with the empty bands raised by HSE06's shift. Tauc's line is fitted where α is 30,000 to 200,000 per cm, and no gap is given where it ends well below the cells' lowest transitions. The index is at 633 nm, from our DFT code's ε∞, with that spectrum's dispersion.", "check_against_measurements": {"summary": "Against measurements on dense films and bulk glasses of oxides and oxynitrides, this method's mean error, and its root-mean-square error in a change, were: density 1% low and 5% (45 cases); Young's modulus 18% low and 21% (29 cases); index 1% high and 3% (34 cases); dielectric constant κ 3% low and 37% (76 cases); Tauc gap 13% low and 23% (31 cases, and 1 with no value). Over amorphous materials of all sorts, they were 1% high and 2% for 50 bond lengths, and 1% high and 13% for 53 coordination numbers. No formation energy or thermal conductivity was compared. Those cases had ε∞ from VASP's finite field at one k-point, so the index and κ with our DFT code's ε∞ haven't been compared with measurements.", "properties": {"density": {"bar": "met", "least_change_taken_as_resolved": "12%"}, "Young's modulus": {"bar": "missed, with an error in a change of 21% (23% among films), against a bar of 11% and 64% for predicting no change", "least_change_taken_as_resolved": "26%"}, "refractive index": {"bar": "missed, with an error in a change of 4.1% among films, against a bar of 3.5% and 19% for predicting no change", "least_change_taken_as_resolved": "7%"}, "dielectric constant κ": {"bar": "missed, with an error in a change of 37% (45% among films), against a bar of 15% and 90% for predicting no change", "least_change_taken_as_resolved": "57%"}, "mean bond length": {"bar": "missed, with an error in a change of 2.7% among films, against a bar of 2% and 22% for predicting no change", "least_change_taken_as_resolved": "4%"}, "mean coordination number": {"bar": "missed, with an error in a change of 13% (15% among films), against a bar of 10% and 69% for predicting no change", "least_change_taken_as_resolved": "17%"}}}, "atoms_in_the_cell": {"O": 54, "Zn": 36, "Zr": 9}, "density_g_per_cm3": 5.526, "youngs_modulus_gpa": 88.869, "mean_coordination": 4.578, "mean_bond_length_angstrom": 2.017, "formation_energy_ev_per_atom": -2.093, "static_dielectric_constant": 16.69, "refractive_index": 2.086, "bulk_modulus_gpa": 119.098, "shear_modulus_gpa": 32.301, "electronic_dielectric_constant": 4.188, "hse06_gap_between_levels_at_gamma_ev": 3.217, "failures": [], "structure_from_the_learned_potential": {"cubic_cell_side_angstrom": 10.688, "positions_angstrom": {"O": [[0.32, 2.167, 0.887], [4.103, 7.135, 6.417], [1.239, 7.671, 10.334], [5.202, 0.513, 9.712], [9.774, 6.22, 5.764], [9.162, 7.372, 0.108], [9.222, 5.138, 8.622], [4.04, 6.539, 9.23], [3.237, 3.432, 4.465], [6.242, 5.686, 0.242], [2.283, 1.066, 9.437], [6.272, 8.295, 9.041], [8.192, 6.355, 3.321], [1.137, 8.774, 5.19], [4.63, 2.182, 7.385], [9.167, 7.894, 8.193], [3.488, 4.603, 7.064], [5.8, 1.047, 2.197], [2.998, 9.949, 1.14], [7.997, 3.766, 3.701], [9.043, 9.273, 2.638], [1.009, 6.995, 7.566], [5.295, 4.105, 2.411], [7.11, 2.811, 10.025], [1.987, 5.836, 4.57], [6.695, 5.095, 8.036], [2.047, 1.091, 5.923], [5.306, 9.749, 6.642], [5.622, 4.228, 5.178], [0.905, 0.345, 3.377], [0.363, 10.281, 0.408], [5.098, 6.638, 3.995], [7.993, 10.38, 0.107], [2.974, 9.335, 8.432], [7.516, 0.313, 7.682], [0.357, 7.111, 2.258], [9.317, 4.499, 0.796], [6.655, 9.241, 3.899], [6.888, 7.429, 6.291], [0.878, 3.597, 6.61], [3.939, 3.711, 10.085], [1.043, 4.849, 9.444], [9.703, 2.053, 8.763], [5.727, 9.045, 1.213], [3.721, 9.265, 4.02], [6.096, 1.513, 4.819], [9.46, 1.338, 5.363], [8.628, 1.21, 2.562], [3.846, 6.932, 1.309], [3.288, 1.887, 2.287], [0.149, 10.255, 7.679], [2.211, 4.751, 1.48], [0.037, 3.622, 3.667], [8.982, 9.226, 5.533]], "Zn": [[7.421, 9.172, 6.989], [2.897, 2.801, 6.404], [7.885, 2.026, 4.465], [5.552, 3.853, 7.134], [9.268, 3.123, 2.294], [8.028, 8.66, 9.809], [6.58, 5.216, 3.647], [2.945, 4.909, 8.886], [5.588, 6.746, 7.882], [5.873, 0.913, 6.61], [0.654, 4.026, 0.488], [4.085, 8.591, 2.279], [10.534, 3.673, 8.223], [9.357, 4.981, 4.366], [9.34, 0.884, 7.247], [2.254, 10.311, 4.665], [2.081, 9.455, 10.154], [0.437, 1.228, 9.611], [1.075, 7.407, 3.948], [0.875, 5.473, 6.206], [5.341, 7.524, 10.622], [9.193, 6.23, 1.725], [9.464, 0.731, 0.857], [2.882, 7.489, 7.919], [7.135, 0.99, 9.511], [4.692, 0.233, 0.836], [1.923, 6.69, 1.158], [8.24, 6.179, 7.051], [1.829, 4.195, 3.306], [10.308, 8.674, 1.25], [8.246, 8.045, 4.164], [4.019, 1.99, 9.26], [2.064, 0.185, 7.621], [9.747, 10.571, 3.987], [0.447, 2.306, 5.152], [4.9, 9.674, 8.564]], "Zr": [[3.955, 5.43, 5.199], [10.524, 6.657, 9.299], [5.224, 8.409, 5.097], [10.498, 8.593, 6.678], [7.645, 4.585, 9.937], [1.749, 0.849, 1.694], [4.876, 2.478, 3.516], [7.134, 10.208, 2.182], [4.389, 4.943, 0.861]]}}, "structure_relaxed_by_dft": {"cubic_cell_side_angstrom": 10.667, "positions_angstrom": {"O": [[0.218, 2.191, 1.003], [4.099, 7.125, 6.389], [1.246, 7.643, 10.307], [5.171, 0.509, 9.693], [9.768, 6.24, 5.757], [9.148, 7.365, 0.102], [9.215, 5.113, 8.601], [4.052, 6.564, 9.194], [3.225, 3.421, 4.457], [6.238, 5.676, 0.245], [2.216, 1.107, 9.449], [6.293, 8.28, 8.992], [8.173, 6.361, 3.326], [1.153, 8.759, 5.199], [4.596, 2.172, 7.378], [9.159, 7.905, 8.174], [3.503, 4.616, 7.057], [5.772, 1.023, 2.205], [2.981, 9.934, 1.143], [7.992, 3.766, 3.695], [9.03, 9.239, 2.647], [1.002, 6.996, 7.552], [5.31, 4.09, 2.423], [7.078, 2.796, 10.072], [1.981, 5.818, 4.569], [6.698, 5.075, 8.017], [2.061, 1.091, 5.887], [5.276, 9.72, 6.63], [5.605, 4.202, 5.166], [0.904, 0.351, 3.341], [0.343, 10.265, 0.366], [5.078, 6.628, 3.967], [7.99, 10.378, 0.109], [2.968, 9.333, 8.41], [7.48, 0.309, 7.676], [0.36, 7.105, 2.253], [9.289, 4.515, 0.786], [6.654, 9.223, 3.902], [6.894, 7.404, 6.246], [0.896, 3.576, 6.63], [3.954, 3.715, 10.055], [1.051, 4.846, 9.434], [9.654, 2.026, 8.783], [5.735, 9.003, 1.19], [3.714, 9.245, 3.983], [6.077, 1.488, 4.815], [9.452, 1.36, 5.341], [8.574, 1.193, 2.576], [3.839, 6.888, 1.301], [3.263, 1.911, 2.264], [0.168, 10.287, 7.714], [2.22, 4.71, 1.462], [0.046, 3.638, 3.694], [8.977, 9.244, 5.547]], "Zn": [[7.399, 9.14, 6.997], [2.889, 2.818, 6.402], [7.86, 2.021, 4.439], [5.54, 3.838, 7.125], [9.288, 3.119, 2.308], [8.026, 8.666, 9.792], [6.576, 5.217, 3.639], [2.953, 4.921, 8.878], [5.591, 6.728, 7.843], [5.841, 0.905, 6.605], [0.648, 3.984, 0.467], [4.077, 8.55, 2.25], [10.544, 3.619, 8.264], [9.342, 4.992, 4.365], [9.258, 0.949, 7.203], [2.253, 10.296, 4.617], [2.112, 9.395, 10.145], [0.318, 0.863, 9.424], [1.068, 7.393, 3.95], [0.875, 5.453, 6.206], [5.342, 7.495, 10.584], [9.15, 6.246, 1.721], [9.413, 0.834, 0.811], [2.875, 7.486, 7.882], [7.098, 0.998, 9.5], [4.681, 0.22, 0.838], [1.913, 6.644, 1.146], [8.231, 6.141, 7.037], [1.831, 4.184, 3.284], [10.289, 8.676, 1.253], [8.246, 8.03, 4.204], [3.972, 1.983, 9.259], [2.157, 0.235, 7.592], [9.73, 10.568, 3.965], [0.472, 2.31, 5.144], [4.902, 9.64, 8.557]], "Zr": [[3.947, 5.421, 5.18], [10.5, 6.64, 9.279], [5.207, 8.4, 5.071], [10.492, 8.618, 6.685], [7.644, 4.566, 9.941], [1.724, 0.883, 1.644], [4.868, 2.463, 3.515], [7.134, 10.176, 2.18], [4.392, 4.912, 0.88]]}}, "run_times": ["r²SCAN response to a field in our DFT code, 4 runs (99 atoms): 27 to 33 s each on one H100."]}